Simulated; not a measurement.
{"formula": "Hf2PdP2", "space_group": "P6_3/mmc", "property": "electric field gradients and quadrupole couplings", "method": {"name": "r²SCAN", "program": "dft", "known_error": "In our tests on 74 crystals, 83 quadrupole couplings of various elements lay typically 10% from the measured ones, and within 25% four times in five, though small ones can be far off."}, "notes": ["The gradients are for atoms at rest. Vzz is the tensor's principal value of largest size. A coupling is the size of eQVzz/h, for the isotope's tabulated quadrupole moment Q (Stone, IAEA, INDC(NDS)-0833, 2021). A site's number counts its element's sites in the structure's order.", "Spin–orbit coupling is left out, which can move the gradients at and beside Hf. In our tests it moved some heavy elements' by next to nothing, and Bi's in Bi₂Se₃ by over half."], "caution": "Some of these results are doubtful; see the notes after them.", "values": {"sites": {"Hf": {"Vzz_1e21_V_per_m2": -2.11, "asymmetry": 0.0, "Vzz_axis": "along c", "isotope": "177Hf", "quadrupole_coupling_size_MHz": 172, "highest_NQR_line_MHz": 36.8}, "Pd": {"Vzz_1e21_V_per_m2": null}, "P1": {"Vzz_1e21_V_per_m2": 0.01}, "P2": {"Vzz_1e21_V_per_m2": -0.6, "asymmetry": 0.0}}}, "structure": {"cell": {"a": 3.91, "c": 12.788}, "sites": [["Hf", "4f", "1/3", "2/3", 0.6036], ["Pd", "2b", 0, 0, 0.25], ["P", "2a", 0, 0, 0], ["P", "2c", "1/3", "2/3", 0.25]], "relaxed_in": "r²SCAN", "starting_structure": "a calculated one from the Alexandria database"}, "ground_state": {"method": "r²SCAN", "program": "dft", "energy_above_hull_meV_per_atom": 112, "magnetic_order": "none"}, "notes_on_the_results": {"notes": ["In 10²¹ V/m², Vzz comes out as +6.97 (asymmetry 0.00) at Pd. That isn't given as a value, since it's what is left of large parts that cancel, on which our codes have disagreed.", "At P1 and P2, a coarser mesh of k-points may change the gradient by up to a quarter, or by 0.04 × 10²¹ V/m² where it is small.", "At P1 the asymmetry comes out as 0.00. Only Vzz is given as a value, and it shows only that the gradient is near zero, since in a metal so small a one may be mostly the k-mesh's noise."]}, "run_times": {"this_property": ["r²SCAN single point with electric field gradients (10 atoms, 3,087 k-points): 11 s on 16 vCPUs (AMD EPYC).", "r²SCAN single point with electric field gradients (10 atoms, 1,280 k-points): 23 s on 4 vCPUs (AMD EPYC).", "Together these used 4.5 vCPU-minutes."]}}